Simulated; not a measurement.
{"series": "GaN with n Ca on cation sites and n Ti on cation sites, in a cell of 48 formula units, as a film at +2% strain", "what_changes": "the number n", "about": "These values are gathered from the members' own records, and the series may have further members that aren't given here. A pair of members is compared in the methods that have both. The methods disagree on it if two put it in opposite orders, each by more than any stated margin, and it's otherwise too close to tell if one is within that margin. Signs are counted likewise. A percentage is null where the mean size is within the margin. Agreement between methods doesn't show that they're right.", "quantities": [{"quantity": "the wurtzite phase's gap, in eV", "methods_and_checks": ["DFT, from structures that the learned potential PET-MAD proposed. Each semilocal functional has its own relaxations, and any other method is a single point on those of r²SCAN+rVV10. A film is a bulk cell, strained from its own composition's stress-free wurtzite phase. The gap counts a defect's level. The nearest checks against measurements follow. The HSE06 gap, against AlScN, AlBN, AlYN and ZnMgO films: 12% off on 13 values (mark 10%); the changes are 39% off; 7 of 8 go the right way. This missed our marks."], "members": [{"member": "n = 0 (Ga48N48)", "r²SCAN+rVV10": 2.12, "r²SCAN": 2.11, "PBEsol": 1.66, "LDA": 1.9, "HSE06": 3.0, "G₀W₀@r²SCAN": 3.29}, {"member": "n = 4 (Ga40Ca4Ti4N48)", "r²SCAN+rVV10": 2.02, "r²SCAN": 2.02, "PBEsol": 1.62, "LDA": 1.72, "HSE06": 2.92}, {"member": "n = 8 (Ga32Ca8Ti8N48)", "r²SCAN+rVV10": 1.74, "r²SCAN": 1.75, "PBEsol": 1.49, "LDA": 1.45, "HSE06": 2.63}], "agreement": {"margin": 0.03, "all methods": {"on_each_member's_sign": {"agree": 3, "disagree": 0}, "on_each_pair's_order": {"agree": 3, "disagree": 0}}, "r²SCAN against r²SCAN+rVV10": {"on_each_member's_sign": {"agree": 3, "disagree": 0}, "on_each_pair's_order": {"agree": 3, "disagree": 0}, "mean_difference": 0.0, "mean_absolute_difference_as_percent_of_the_mean_size": 0.3, "mean_absolute_difference_in_changes_between_members_as_percent_of_their_mean_size": 5.3}, "PBEsol against r²SCAN+rVV10": {"on_each_member's_sign": {"agree": 3, "disagree": 0}, "on_each_pair's_order": {"agree": 3, "disagree": 0}, "mean_difference": -0.37, "mean_absolute_difference_as_percent_of_the_mean_size": 18.9, "mean_absolute_difference_in_changes_between_members_as_percent_of_their_mean_size": 55.3}, "LDA against r²SCAN+rVV10": {"on_each_member's_sign": {"agree": 3, "disagree": 0}, "on_each_pair's_order": {"agree": 3, "disagree": 0}, "mean_difference": -0.27, "mean_absolute_difference_as_percent_of_the_mean_size": 13.8, "mean_absolute_difference_in_changes_between_members_as_percent_of_their_mean_size": 21.1}, "HSE06 against r²SCAN+rVV10": {"on_each_member's_sign": {"agree": 3, "disagree": 0}, "on_each_pair's_order": {"agree": 3, "disagree": 0}, "mean_difference": 0.89, "mean_absolute_difference_as_percent_of_the_mean_size": 45.4, "mean_absolute_difference_in_changes_between_members_as_percent_of_their_mean_size": 5.3}}}, {"quantity": "the barrier to uniform reversal by the layered hexagonal structure, in meV per formula unit", "methods_and_checks": ["DFT, from structures that the learned potential PET-MAD proposed. Each semilocal functional has its own relaxations, and any other method is a single point on those of r²SCAN+rVV10. A film is a bulk cell, strained from its own composition's stress-free wurtzite phase. A barrier is its top over the starting state, so it leaves out the larger climb from any lower structure on the way. Barriers have no measured values. The nearest checks against measurements follow, for r²SCAN+rVV10. The steepest slope of a uniform reversal's energy against its polarisation, in stress-free cells, against alloy films' coercive fields: 4.0 times as large on 9 values (mark 50%). This missed our marks. In clamped AlScN it's 6 times. Films switch by nuclei and moving walls. That slope's relative changes, against those of coercive fields: the changes are 39% off; 12 of 14 go the right way. This met our marks."], "members": [{"member": "n = 0 (Ga48N48)", "r²SCAN+rVV10": 486.6, "r²SCAN": 486.4, "PBEsol": 464.2, "LDA": 485.2, "HSE06": 491.6, "RPA@r²SCAN": 494.3}, {"member": "n = 4 (Ga40Ca4Ti4N48)", "r²SCAN+rVV10": 358.7, "r²SCAN": 363.5, "PBEsol": 334.8, "LDA": 345.5, "HSE06": 371.5}, {"member": "n = 8 (Ga32Ca8Ti8N48)", "r²SCAN+rVV10": 284.6, "r²SCAN": 291.9, "PBEsol": 261.9, "LDA": 265.3, "HSE06": 300.8}], "agreement": {"margin": 2.0, "all methods": {"on_each_member's_sign": {"agree": 3, "disagree": 0}, "on_each_pair's_order": {"agree": 3, "disagree": 0}}, "r²SCAN against r²SCAN+rVV10": {"on_each_member's_sign": {"agree": 3, "disagree": 0}, "on_each_pair's_order": {"agree": 3, "disagree": 0}, "mean_difference": 3.97, "mean_absolute_difference_as_percent_of_the_mean_size": 1.1, "mean_absolute_difference_in_changes_between_members_as_percent_of_their_mean_size": 3.7}, "PBEsol against r²SCAN+rVV10": {"on_each_member's_sign": {"agree": 3, "disagree": 0}, "on_each_pair's_order": {"agree": 3, "disagree": 0}, "mean_difference": -23.0, "mean_absolute_difference_as_percent_of_the_mean_size": 6.1, "mean_absolute_difference_in_changes_between_members_as_percent_of_their_mean_size": 0.7}, "LDA against r²SCAN+rVV10": {"on_each_member's_sign": {"agree": 3, "disagree": 0}, "on_each_pair's_order": {"agree": 3, "disagree": 0}, "mean_difference": -11.3, "mean_absolute_difference_as_percent_of_the_mean_size": 3.0, "mean_absolute_difference_in_changes_between_members_as_percent_of_their_mean_size": 8.9}, "HSE06 against r²SCAN+rVV10": {"on_each_member's_sign": {"agree": 3, "disagree": 0}, "on_each_pair's_order": {"agree": 3, "disagree": 0}, "mean_difference": 11.3, "mean_absolute_difference_as_percent_of_the_mean_size": 3.0, "mean_absolute_difference_in_changes_between_members_as_percent_of_their_mean_size": 5.5}}}, {"quantity": "the barrier on the lowest free path found, in meV per formula unit", "methods_and_checks": ["DFT, from structures that the learned potential PET-MAD proposed. Each semilocal functional has its own relaxations, and any other method is a single point on those of r²SCAN+rVV10. A film is a bulk cell, strained from its own composition's stress-free wurtzite phase. A barrier is its top over the starting state, so it leaves out the larger climb from any lower structure on the way. On a free path the rows of atoms needn't reverse in step, so its barrier depends on the cell's size. The main method is r²SCAN+rVV10. The other methods have only the saddle that is highest in the main one. Barriers have no measured values. The nearest checks against measurements follow, for r²SCAN+rVV10. The steepest slope of a uniform reversal's energy against its polarisation, in stress-free cells, against alloy films' coercive fields: 4.0 times as large on 9 values (mark 50%). This missed our marks. In clamped AlScN it's 6 times. Films switch by nuclei and moving walls. That slope's relative changes, against those of coercive fields: the changes are 39% off; 12 of 14 go the right way. This met our marks."], "members": [{"member": "n = 0 (Ga48N48)", "r²SCAN+rVV10": 114.9, "r²SCAN": 109.5, "PBEsol": 107.8, "LDA": 115.0, "HSE06": 108.0}, {"member": "n = 4 (Ga40Ca4Ti4N48)", "r²SCAN+rVV10": 84.0, "r²SCAN": 79.0, "PBEsol": 77.4, "LDA": 83.2, "HSE06": 76.3}, {"member": "n = 8 (Ga32Ca8Ti8N48)", "r²SCAN+rVV10": 73.4, "r²SCAN": 70.7, "PBEsol": 69.1, "LDA": 72.2, "HSE06": 70.7}], "agreement": {"margin": 2.0, "all methods": {"on_each_member's_sign": {"agree": 3, "disagree": 0}, "on_each_pair's_order": {"agree": 3, "disagree": 0}}, "r²SCAN against r²SCAN+rVV10": {"on_each_member's_sign": {"agree": 3, "disagree": 0}, "on_each_pair's_order": {"agree": 3, "disagree": 0}, "mean_difference": -4.37, "mean_absolute_difference_as_percent_of_the_mean_size": 4.8, "mean_absolute_difference_in_changes_between_members_as_percent_of_their_mean_size": 6.5}, "PBEsol against r²SCAN+rVV10": {"on_each_member's_sign": {"agree": 3, "disagree": 0}, "on_each_pair's_order": {"agree": 3, "disagree": 0}, "mean_difference": -6.0, "mean_absolute_difference_as_percent_of_the_mean_size": 6.6, "mean_absolute_difference_in_changes_between_members_as_percent_of_their_mean_size": 6.7}, "LDA against r²SCAN+rVV10": {"on_each_member's_sign": {"agree": 3, "disagree": 0}, "on_each_pair's_order": {"agree": 3, "disagree": 0}, "mean_difference": -0.633, "mean_absolute_difference_as_percent_of_the_mean_size": 0.8, "mean_absolute_difference_in_changes_between_members_as_percent_of_their_mean_size": 3.1}, "HSE06 against r²SCAN+rVV10": {"on_each_member's_sign": {"agree": 3, "disagree": 0}, "on_each_pair's_order": {"agree": 3, "disagree": 0}, "mean_difference": -5.77, "mean_absolute_difference_as_percent_of_the_mean_size": 6.4, "mean_absolute_difference_in_changes_between_members_as_percent_of_their_mean_size": 12.0}}}, {"quantity": "the polarisation that reverses by the layered hexagonal structure, in μC/cm²", "methods_and_checks": ["DFT, from structures that the learned potential PET-MAD proposed. Each semilocal functional has its own relaxations, and any other method is a single point on those of r²SCAN+rVV10. A film is a bulk cell, strained from its own composition's stress-free wurtzite phase. The nearest checks against measurements follow, for r²SCAN+rVV10. The polarisation, against the remanent one of AlScN, AlBN, AlYN, AlGdN, GaScN and ZnMgO films: 7% off on 15 values (mark 10%); the changes are 37% off; 6 of 6 go the right way. This met our marks."], "members": [{"member": "n = 0 (Ga48N48)", "r²SCAN+rVV10": 126.8, "r²SCAN": 126.2, "PBEsol": 126.3, "LDA": 128.9}, {"member": "n = 4 (Ga40Ca4Ti4N48)", "r²SCAN+rVV10": 119.8, "r²SCAN": 119.7, "PBEsol": 119.6, "LDA": 121.7}, {"member": "n = 8 (Ga32Ca8Ti8N48)", "r²SCAN+rVV10": 111.9, "r²SCAN": 111.9, "PBEsol": 111.8, "LDA": 113.4}], "agreement": {"margin": 0.3, "all methods": {"on_each_member's_sign": {"agree": 3, "disagree": 0}, "on_each_pair's_order": {"agree": 3, "disagree": 0}}, "r²SCAN against r²SCAN+rVV10": {"on_each_member's_sign": {"agree": 3, "disagree": 0}, "on_each_pair's_order": {"agree": 3, "disagree": 0}, "mean_difference": -0.233, "mean_absolute_difference_as_percent_of_the_mean_size": 0.2, "mean_absolute_difference_in_changes_between_members_as_percent_of_their_mean_size": 4.0}, "PBEsol against r²SCAN+rVV10": {"on_each_member's_sign": {"agree": 3, "disagree": 0}, "on_each_pair's_order": {"agree": 3, "disagree": 0}, "mean_difference": -0.267, "mean_absolute_difference_as_percent_of_the_mean_size": 0.2, "mean_absolute_difference_in_changes_between_members_as_percent_of_their_mean_size": 2.7}, "LDA against r²SCAN+rVV10": {"on_each_member's_sign": {"agree": 3, "disagree": 0}, "on_each_pair's_order": {"agree": 3, "disagree": 0}, "mean_difference": 1.83, "mean_absolute_difference_as_percent_of_the_mean_size": 1.5, "mean_absolute_difference_in_changes_between_members_as_percent_of_their_mean_size": 4.0}}}]}